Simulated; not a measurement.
{"reaction": "[Ir(H₂O)₆]³⁺ + C₂H₃O₂⁻ ⇌ [Ir(C₂H₃O₂)(H₂O)₅]²⁺ + H₂O", "what": "Binding of C₂H₃O₂⁻, to give Ir(III) with 1 × acetate, at a net charge of +2", "ligand": {"name": "acetate", "as_a_neutral_molecule": "C₂H₄O₂", "SMILES_without_its_movable_protons,_and_with_its_donors_numbered": "[O-:1]C(C)=[O:2]"}, "about": "An equilibrium in water at 25 °C and infinite dilution, of the sort that decides what wet etches, cleans and polishes dissolve and keep in solution. A complex here has one central atom, and is given in its lowest form found, with whatever number of bound waters that has. Ions and ligands are crossed to fill series, so many of these species would really precipitate, polymerise or react further, or form too slowly to be seen, and none of that is considered.", "series": ["Binding of C₂H₃O₂⁻, to give M(III) with 1 × acetate, at a net charge of +2", "Binding of L, with a charge of −1, to give Ir(III) with 1 × L, at a net charge of +2", "Binding of C₂H₃O₂⁻, to give Ir(III) with n × acetate, at a net charge of +3 − n"], "method": {"solvent": "There are two models of the water, both inside a continuum. The fuller one gives each solute 12 explicit outer waters, beyond any that are bound to its centre. The other has no outer waters. The continuum has no hydrogen bonds, and hydrates small or highly charged ions too weakly, so without outer waters a reaction that neutralises charge is often too favourable by many powers of ten.", "structures": "The learned potential OrbMol-v2, with a cheap continuum and corrections from DFT, searched the number of bound waters, the donors, the protons' places, the shape and the conformation. The lowest forms were then relaxed in B3LYP-D4 by PySCF, in C-PCM water with SMD's radii, with def2-SVP on H to F, def2-TZVP on heavier atoms (less the main groups' f functions), and diffuse functions on N, chalcogens and halogens. They were ranked by their free energy in ωB97M-V, the main method, less 8 kJ/mol for each bound water, which is our estimate of its gain from outer waters. The lowest was given outer waters, as were any close second and any likely form with one or two more bound waters, which may last only among outer ones. The lowest of those was then taken, by that method and the potential's vibrations, or by DFT's own where those were in doubt. It's used in every method. The model with no outer waters uses the form from which that cluster was begun, which needn't be its own lowest. Except under its clusters, a species is described below as it is with no outer waters.", "outer_waters": "The learned potential searched about 250 arrangements of the outer waters on that form, and B3LYP-D4 relaxed the whole of the likeliest cluster in which the solute keeps its protons and ligands. Its vibrations are from one-sided differences of DFT's forces, less the potential's estimate of their anharmonic error. A solute X has the chemical potential of X(H₂O)₁₂, less that of (H₂O)₁₂ at a twelfth of the liquid's concentration. One minimum so stands for the liquid's many arrangements. Bound waters may come off as it relaxes, which leaves more than 12 outer ones, and those further ones are subtracted at water's own chemical potential. The solute's conformation isn't searched again among the waters, so it may keep an inner hydrogen bond that they would really open. A free ligand, or an ion with only water's ligands, usually has the mean of two or three independent searches. Any CCSD(T) value with outer waters is ωB97M-V's, plus what CCSD(T) changes in the reaction without them, in which each proton is for this counted as H₃O⁺ less H₂O. There is none if a species has another form among the waters.", "free_energies": "All methods share the terms for nuclear motion: a rigid rotor with B3LYP-D4's unscaled harmonic vibrations, from differences of its forces, with Grimme's free-rotor entropy for modes under about 100 cm⁻¹. Small imaginary wavenumbers, which waters' nearly free turns often give, count as real. The terms include the spin's multiplicity and the symmetry number, which for a complex and its clusters is that of its donors on the nearest ideal polyhedron, halved if it's chiral and its ligand isn't. A linear complex has the whole molecule's, if that is larger. Other forms, conformers and orbital degeneracy aren't counted. Solutes are at 1 mol/L, and water is the pure liquid.", "energies": "Final energies are single points by PySCF, in the def2-TZVPD basis with density fitting, in SMD's continuum of water at 25 °C, with SMD18's radii for Br and I and at least 2 Å for each metal. Elements past Kr have def2's scalar-relativistic core potentials, and there is no other relativity, no spin–orbit coupling and no counterpoise correction. The second continuum is C-PCM, with 1.2 times the van der Waals radii (1.32 Å for H, and at least 2.4 Å for metals) and no surface tensions. The values in a vacuum are on the same structures. There most ions with two or more negative charges don't bind their last electrons, which only the basis holds in. CCSD(T) is a composite estimate of its basis limit in a vacuum, with ωB97M-V's solvation energy added: Hartree–Fock in quadruple zeta, MP2's correlation extrapolated from triple and quadruple zeta (both by PySCF), and Psi4's DLPNO-CCSD(T) less its local MP2 in triple zeta, with its normal cut-offs, but for a tight one on pairs and looser ones on triples. The bases are jun-cc-pV(n+d)Z for H, B to F and Al to Cl, cc-pwCVnZ for the d block, and aug-cc-pwCVnZ less its highest diffuse shell for the heavier p block, with core potentials from Cu on. The d block's outer cores and the heavier p block's d shells are correlated, and other cores are frozen. On 14 small reactions of ours, the local approximation was 0.014 eV (0.6% of their mean size) from canonical CCSD(T) on average, and at most 0.04 eV (3%), and bound every complex a little too weakly.", "water": "With outer waters, a water molecule's chemical potential is the step from (H₂O)₁₂ to (H₂O)₁₃, by the means of about 16 searches of each. Without them, it's that of one molecule in the continuum, at 55.34 mol/L.", "properties": "Charges, spins and Wiberg's bond orders are of ωB97M-V's orbitals in SMD, in intrinsic atomic orbitals that are built on the free atoms' Hartree–Fock orbitals. The frontier levels are that calculation's too, where the lowest empty one is often a diffuse state, and the dipole is about the centre of mass.", "tests": "Of 464 species that were searched again with twice the starts, 13 came out over 14 kJ/mol lower with outer waters, which is 2.5 powers of ten in a constant, and 13 as much higher. The largest fall was 25 kJ/mol. Of 925 searches of outer waters on ions that had several, 1 ended over 25 kJ/mol above their middle one, or the lower of two. Such a stray is left out, but wouldn't be noticed in a complex with a ligand, which nearly always has only one. In 189 reactions with no outer waters, ωB97M-V/def2-QZVPPD was 2.9 kJ/mol from the main method on average (4.2% of their free energies' mean size). In 189 reactions with no outer waters, ωB97M-V by Psi4 was 0.9 kJ/mol from the main method on average (1.3% of their free energies' mean size).", "runs": "The runs below include those on rival forms, whose warnings needn't apply to the forms that are used."}, "results": [{"model": "with 12 outer waters", "equation": "[Ir(H₂O)₆]³⁺ + C₂H₃O₂⁻ ⇌ [Ir(C₂H₃O₂)(H₂O)₅]²⁺ + H₂O", "known_error": "Against 553 binding constants that were measured, or follow from measured constants, ωB97M-V's values with 12 outer waters were 2.5 powers of ten off on average (50% of their mean size), with a mean error of +1.8. The other methods' average misses were: PBE0-D3(BJ) 3.3, r²SCAN-D4 2.9, CCSD(T) 2.5 (on 131). Between like-charged cases that differ only in the ion or the ligand, the 2741 changes were off by 67% of their measured mean size, and 92% of the 1754 of a power of ten or more had the right sign. Within one oxidation state, the 2708 changes were off by 67% of their measured mean size, and 92% of the 1736 of a power of ten or more had the right sign. The check of ωB97M-V, whose marks were 2 powers of ten, 50% and 85%, was missed. For the 270 with a ligand that we class, like this one, as binding by one donor, the mean error was +0.3, with a standard deviation of 1.9. For the 51 with this case's charges, the mean error was +0.3, with a standard deviation of 2.1. For the 17 with this ligand, the mean error was +0.6, with a standard deviation of 1.3. Too few have this ion to give an error for those.", "scatter": "Independent searches of one solute's outer waters scatter by about 6 kJ/mol, which here is a standard deviation of about 1.3 in the value.", "log₁₀ K of binding": {"ωB97M-V": 5.9, "PBE0-D3(BJ)": 6.9, "r²SCAN-D4": 6.6, "CCSD(T)": 7.3}, "agreement": "The 4 methods agree in sign, and span 1.4, or 24% of ωB97M-V's value. They share the structures and the model of the water, whose errors aren't in that spread."}, {"model": "with no outer waters", "equation": "[Ir(H₂O)₆]³⁺ + C₂H₃O₂⁻ ⇌ [Ir(C₂H₃O₂)(H₂O)₅]²⁺ + H₂O", "known_error": "Against 553 binding constants that were measured, or follow from measured constants, ωB97M-V's values with no outer waters were 9.3 powers of ten off on average (185% of their mean size), with a mean error of +9.3. The other methods' average misses were: PBE0-D3(BJ) 10.0, r²SCAN-D4 10.1, LC-ωPBE-D3(BJ) 10.4, CCSD(T) 9.1 (on 188). Between like-charged cases that differ only in the ion or the ligand, the 2741 changes were off by 121% of their measured mean size, and 93% of the 1754 of a power of ten or more had the right sign. Within one oxidation state, the 2708 changes were off by 120% of their measured mean size, and 93% of the 1736 of a power of ten or more had the right sign. The check of ωB97M-V, whose marks were 2 powers of ten, 50% and 85%, was missed. For the 270 with a ligand that we class, like this one, as binding by one donor, the mean error was +6.9, with a standard deviation of 5.1. For the 51 with this case's charges, the mean error was +10.5, with a standard deviation of 5.4. For the 17 with this ligand, the mean error was +5.8, with a standard deviation of 2.4. Too few have this ion to give an error for those.", "log₁₀ K of binding": {"ωB97M-V": 16.8, "PBE0-D3(BJ)": 18.0, "r²SCAN-D4": 19.0, "LC-ωPBE-D3(BJ)": 16.8, "CCSD(T)": 18.2}, "agreement": "The 5 methods agree in sign, and span 2.2, or 13% of ωB97M-V's value. They share the structures and the model of the water, whose errors aren't in that spread.", "in_another_continuum": {"ωB97M-V in C-PCM": 26.7}}], "free_energy's_parts_kJ_per_mol": {"ωB97M-V energy in a vacuum": -1454.3, "ωB97M-V SMD solvation": 1347.2, "B3LYP-D4 nuclear motion, with spin and symmetry": 11.4, "total with no outer waters": -95.7, "ωB97M-V change to the model with outer waters": 62.0, "total with 12 outer waters": -33.7}, "species": [{"species": "[Ir(H₂O)₆]³⁺", "spin": "singlet", "spins_tried": ["singlet"], "coordination_number": 6, "shape": "octahedral", "bonds_to_the_centre": [{"donor": "H₂O", "B3LYP-D4_lengths_Å": [2.059, 2.059, 2.06, 2.06, 2.06, 2.06], "ωB97M-V_bond_orders": [0.39, 0.39, 0.39, 0.39, 0.39, 0.39]}], "ωB97M-V_charges_e": {"Ir": 1.42, "H₂O, on average": 0.26}, "most_positive_proton": {"on": "O", "ωB97M-V_charge_e": 0.458, "B3LYP-D4_bond_length_Å": 0.976}, "ωB97M-V_levels_eV": {"highest filled": -10.728, "lowest empty": 0.213}, "ωB97M-V_dipole_D": 6.64, "ωB97M-V_SMD_solvation_energy_kJ_per_mol": -2016.6, "CCSD_T1_diagnostic": 0.0139, "B3LYP-D4_zero_point_energy_kJ_per_mol": 412.2, "B3LYP-D4_symmetric_stretch_of_the_bonds_to_the_centre_cm⁻¹": 523, "symmetry_number": 24, "searched": {"relaxations by the learned potential": 264, "constitutions ranked by DFT": 4, "forms that DFT began to relax": 5}, "its_clusters_with_outer_waters": [{"hydrogen_bonds_given_to_the_outer_waters": 12, "hydrogen_bonds_taken_from_them": 3, "ωB97M-V_charge_on_them_e": 0.99, "B3LYP-D4_bonds_to_the_centre_Å": {"H₂O": [2.054, 2.056, 2.067, 2.069, 2.071, 2.079]}, "ωB97M-V_chemical_potential_less_that_with_no_outer_waters_kJ_per_mol": -102.0}, {"hydrogen_bonds_given_to_the_outer_waters": 12, "hydrogen_bonds_taken_from_them": 2, "ωB97M-V_charge_on_them_e": 0.99, "B3LYP-D4_bonds_to_the_centre_Å": {"H₂O": [2.05, 2.05, 2.054, 2.073, 2.081, 2.084]}, "ωB97M-V_chemical_potential_less_that_with_no_outer_waters_kJ_per_mol": -105.2}, {"hydrogen_bonds_given_to_the_outer_waters": 12, "hydrogen_bonds_taken_from_them": 3, "ωB97M-V_charge_on_them_e": 1.0, "B3LYP-D4_bonds_to_the_centre_Å": {"H₂O": [2.056, 2.058, 2.064, 2.066, 2.076, 2.078]}, "ωB97M-V_chemical_potential_less_that_with_no_outer_waters_kJ_per_mol": -105.7}]}, {"species": "C₂H₃O₂⁻", "spin": "singlet", "ωB97M-V_most_negative_donor's_charge_e": -0.8, "ωB97M-V_levels_eV": {"highest filled": -9.431, "lowest empty": 1.207}, "ωB97M-V_dipole_D": 5.56, "ωB97M-V_SMD_solvation_energy_kJ_per_mol": -301.2, "CCSD_T1_diagnostic": 0.0168, "B3LYP-D4_zero_point_energy_kJ_per_mol": 126.5, "symmetry_number": 1, "searched": {"relaxations by the learned potential": 132, "constitutions ranked by DFT": 1, "forms that DFT began to relax": 1}, "its_clusters_with_outer_waters": [{"hydrogen_bonds_given_to_the_outer_waters": 0, "hydrogen_bonds_taken_from_them": 5, "ωB97M-V_charge_on_them_e": -0.38, "ωB97M-V_chemical_potential_less_that_with_no_outer_waters_kJ_per_mol": -10.3}, {"hydrogen_bonds_given_to_the_outer_waters": 0, "hydrogen_bonds_taken_from_them": 6, "ωB97M-V_charge_on_them_e": -0.39, "ωB97M-V_chemical_potential_less_that_with_no_outer_waters_kJ_per_mol": -15.6}, {"hydrogen_bonds_given_to_the_outer_waters": 0, "hydrogen_bonds_taken_from_them": 5, "ωB97M-V_charge_on_them_e": -0.39, "ωB97M-V_chemical_potential_less_that_with_no_outer_waters_kJ_per_mol": -14.6}]}, {"species": "[Ir(C₂H₃O₂)(H₂O)₅]²⁺", "spin": "singlet", "spins_tried": ["singlet"], "coordination_number": 6, "shape": "octahedral", "opposite_each_other": ["H₂O and H₂O", "H₂O and H₂O", "H₂O and carboxyl O of C₂H₃O₂"], "bonds_to_the_centre": [{"donor": "carboxyl O of C₂H₃O₂", "B3LYP-D4_lengths_Å": [2.021], "ωB97M-V_bond_orders": [0.47]}, {"donor": "H₂O", "B3LYP-D4_lengths_Å": [2.05, 2.062, 2.062, 2.076, 2.093], "ωB97M-V_bond_orders": [0.43, 0.39, 0.38, 0.36, 0.33]}], "ωB97M-V_charges_e": {"Ir": 1.38, "C₂H₃O₂": -0.51, "H₂O, on average": 0.23}, "most_positive_proton": {"on": "O", "ωB97M-V_charge_e": 0.455, "B3LYP-D4_bond_length_Å": 0.975}, "ωB97M-V_levels_eV": {"highest filled": -10.072, "lowest empty": 0.348}, "ωB97M-V_dipole_D": 8.83, "ωB97M-V_SMD_solvation_energy_kJ_per_mol": -939.8, "CCSD_T1_diagnostic": 0.0158, "B3LYP-D4_zero_point_energy_kJ_per_mol": 475.6, "symmetry_number": 4, "searched": {"relaxations by the learned potential": 176, "constitutions ranked by DFT": 10, "forms that DFT began to relax": 9}, "B3LYP-D4_harmonic_wavenumbers_cm⁻¹": "30i 10i 49 78 83 101 139 152 158 159 161 195 207 212 234 247 289 333 456 466 475 500 508 524 576 623 654 655 669 693 718 834 840 847 871 874 959 1026 1043 1144 1347 1375 1419 1446 1542 1599 1601 1610 1611 1618 2686 3048 3133 3173 3683 3685 3688 3700 3733 3751 3753 3753 3767", "B3LYP-D4_atoms_Å": "Ir 0.000 0.000 0.000; O -1.286 -0.158 -1.551; C -1.749 -1.265 -2.035; C -2.732 -1.116 -3.164; O -1.441 -2.397 -1.605; H -2.693 -0.112 -3.605; H -3.744 -1.290 -2.760; H -2.539 -1.882 -3.928; O 0.153 -2.022 0.305; O -1.572 0.065 1.332; O 1.362 0.307 1.559; O -0.140 2.052 -0.286; O 1.598 -0.078 -1.300; H -0.450 -2.385 -0.442; H 1.055 -2.348 0.136; H -2.434 0.180 0.891; H -1.654 -0.747 1.867; H 1.456 -0.466 2.145; H 1.126 1.052 2.142; H -0.628 2.511 0.423; H -0.601 2.281 -1.115; H 2.224 0.662 -1.190; H 1.326 -0.063 -2.237", "its_clusters_with_outer_waters": [{"hydrogen_bonds_given_to_the_outer_waters": 9, "hydrogen_bonds_taken_from_them": 3, "ωB97M-V_charge_on_them_e": 0.7, "B3LYP-D4_bonds_to_the_centre_Å": {"carboxyl O of C₂H₃O₂": [2.05], "H₂O": [2.053, 2.062, 2.069, 2.071, 2.088]}, "ωB97M-V_chemical_potential_less_that_with_no_outer_waters_kJ_per_mol": -64.9}], "the_first_cluster's_B3LYP-D4_atoms_Å": "Ir 0.000 0.000 0.000; O -1.268 -0.386 -1.565; C -1.547 -1.542 -2.076; C -2.460 -1.498 -3.275; O -1.099 -2.622 -1.642; H -1.911 -1.049 -4.119; H -3.328 -0.856 -3.067; H -2.789 -2.507 -3.551; O 0.278 -1.992 0.413; O -1.609 -0.064 1.299; O 1.265 0.519 1.555; O -0.265 2.037 -0.373; O 1.603 -0.045 -1.296; H -0.178 -2.446 -0.364; H 1.235 -2.260 0.427; H -1.920 0.851 1.512; H -1.336 -0.479 2.179; H 1.496 -0.241 2.160; H 0.893 1.251 2.145; H -0.919 2.420 0.281; H -0.649 2.199 -1.282; H 2.381 0.458 -0.914; H 1.412 0.362 -2.195; O -0.823 -1.114 3.578; H 0.085 -1.456 3.433; H -1.372 -1.880 3.875; O -0.145 0.930 5.317; H -0.479 0.171 4.780; H -0.897 1.209 5.861; O 3.499 1.297 0.015; H 3.175 2.215 -0.131; H 2.993 1.026 0.807; O 2.854 -2.660 0.752; H 3.126 -3.576 0.581; H 3.503 -2.105 0.291; O 1.110 0.988 -3.680; H 0.280 1.500 -3.553; H 1.778 1.639 -3.944; O 0.333 2.412 3.095; H 0.237 2.026 4.000; H 1.004 3.139 3.101; O 2.028 3.644 -0.092; H 2.035 4.333 -0.774; H 1.200 3.133 -0.237; O -1.864 2.603 1.640; H -1.134 2.701 2.310; H -2.518 3.300 1.800; O 1.887 -1.569 3.094; H 2.524 -1.408 3.806; H 2.359 -2.092 2.408; O -2.449 -3.162 4.381; H -2.112 -3.670 5.137; H -2.582 -3.823 3.684; O 2.126 4.382 2.578; H 3.033 4.238 2.889; H 2.148 4.172 1.614; O -1.289 2.014 -2.809; H -2.061 2.508 -3.124; H -1.598 1.115 -2.556"}], "run_times": ["a search by a learned potential (OrbMol-v2, with a cheap continuum), with single points by B3LYP-D4 in C-PCM water in PySCF, 3 runs (3 to 19 atoms): 18 to 113 s each on 8 vCPUs (AMD EPYC, Intel Xeon).", "relaxation of the likeliest forms by B3LYP-D4 in C-PCM water, in PySCF, 2 runs (19 to 23 atoms): 425 to 1,418 s each on 8 vCPUs (AMD EPYC).", "a search by a learned potential (OrbMol-v2, with a cheap continuum), with single points and forces by B3LYP-D4 in C-PCM water in PySCF, 2 runs (19 to 26 atoms): 163 to 439 s each on 8 vCPUs (AMD EPYC, Intel Xeon).", "relaxation of the likeliest forms by B3LYP-D4 in C-PCM water, in PySCF, 2 runs (3 to 7 atoms): 17 to 29 s each on 4 vCPUs (AMD EPYC).", "vibrations by B3LYP-D4 in C-PCM water, in PySCF, 2 runs (3 to 7 atoms): 5 to 31 s each on 4 vCPUs (AMD EPYC).", "def2-TZVPD single points in PySCF, in four functionals in SMD water, and in ωB97M-V also in C-PCM and a vacuum, 10 runs (3 to 23 atoms): 11 to 810 s each on 4 vCPUs (AMD EPYC, Intel Xeon).", "vibrations by B3LYP-D4 in C-PCM water, in PySCF, 2 runs (19 to 23 atoms): 270 to 420 s each on 16 vCPUs (AMD EPYC, Intel Xeon).", "a search of outer waters by a learned potential (OrbMol-v2, with a cheap continuum), 7 runs (43 to 59 atoms): 487 to 1,884 s each on 32 vCPUs (AMD EPYC, Intel Xeon).", "relaxation with outer waters by B3LYP-D4 in C-PCM water, in PySCF, 7 runs (43 to 59 atoms): 378 to 1,000 s each on 16 vCPUs (AMD EPYC, Intel Xeon).", "vibrations with outer waters by B3LYP-D4 in C-PCM water, in PySCF, 12 runs (43 to 59 atoms): 1,061 to 3,431 s each on 32 vCPUs (AMD EPYC, Intel Xeon).", "def2-TZVPD single points in PySCF, in three functionals in SMD water, 3 runs (55 atoms): 1,160 to 1,397 s each on 16 vCPUs (AMD EPYC).", "def2-TZVPD single points in PySCF, in three functionals in SMD water, 3 runs (43 atoms): 897 to 1,159 s each on 8 vCPUs (AMD EPYC).", "def2-TZVPD single points in PySCF, in three functionals in SMD water (59 atoms): 962 s on 32 vCPUs (AMD EPYC)."]}